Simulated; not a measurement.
{"formula": "Eu4N2HBr", "space_group": "R-3m", "property": "magnetic ground state among collinear orders", "method": {"name": "r²SCAN", "program": "dft", "known_error": "On compounds whose moments are Eu's in our tests, it told rightly whether a magnet has a net moment or is an antiferromagnet in 40 of 65, gave a net moment to 25 of the 51 antiferromagnets, and gave moments to all 6 that have no magnetic order. Its competing phases and elements may have used any of our builds. Put on one zero, their energies agreed within 0.13 meV per atom in nine of ten, but about one magnetic run in fifty ended in another state."}, "notes": ["The moments are spins alone, and a site's is that within a sphere whose radius is about 0.4 of its atom's shortest bond.", "A label such as Eu1 counts that element's sites, in the structure's order.", "The polarisation is averaged over about 0.1 eV.", "r²SCAN can make the volume of a compound of divalent Eu 5% too small.", "r²SCAN can choose the wrong magnetic order in a metal."], "caution": "Some of these results are doubtful; see the notes after them.", "structure": {"cell": {"a": 3.705, "c": 39.972}, "sites": [["Eu", "6c", 0, 0, 0.1082], ["Eu", "6c", 0, 0, 0.374], ["N", "6c", 0, 0, 0.2577], ["H", "3a", 0, 0, 0], ["Br", "3b", 0, 0, 0.5]], "relaxed_in": "r²SCAN", "starting_structure": "a calculated one, made by putting other elements into a structure from the Materials Project or the Crystallography Open Database and relaxing it with the learned potential PET-OMat"}, "values": {"magnetic_order": "ferromagnetic", "kind_of_order_is_decided_in_this_method": false, "net_moment_μB_per_formula_unit": 28.0, "magnetisation_T": 2.06, "site_moments_μB": {"Eu1": 6.61, "Eu2": 6.65, "N": -0.22}, "spin_polarisation_at_fermi_level_percent": 100, "whole_band_gap_of_the_insulating_spin_eV": 2.6, "list_of_orders": [{"order": "parallel spins", "energy_meV_per_magnetic_atom": 0}, {"order": "spins opposed in none of the Eu1–Eu2 pairs at 3.44 Å, none of the Eu2–Eu2 pairs at 3.89 Å, none of the Eu1–Eu2 pairs at 5.06 Å, all of the Eu1–Eu1 pairs at 5.14 Å and all at 6.34 Å", "energy_meV_per_magnetic_atom": 0.6}, {"order": "spins opposed in none of the Eu1–Eu2 pairs at 3.44 Å, all of the Eu2–Eu2 pairs at 3.89 Å, none of the Eu1–Eu2 pairs at 5.06 Å, none of the Eu1–Eu1 pairs at 5.14 Å and none at 6.34 Å", "energy_meV_per_magnetic_atom": 19.8}, {"order": "spins opposed in all of the Eu1–Eu2 pairs at 3.44 Å, none of the Eu2–Eu2 pairs at 3.89 Å, all of the Eu1–Eu2 pairs at 5.06 Å, all of the Eu1–Eu1 pairs at 5.14 Å and all at 6.34 Å", "energy_meV_per_magnetic_atom": 60}]}, "ground_state": {"method": "r²SCAN", "program": "dft", "energy_above_hull_meV_per_atom": 5}, "notes_on_the_results": {"notes": ["By their coarse meshes of k-points, the list's energies can be several meV off.", "The magnetic order is undecided, since the lowest states are too close to rank with confidence. One of them has opposed spins and no net moment, and the values are for another. The pairs that N or Br bridges at over 140° are Eu–N–Eu at 5.06 Å (178°); and Eu–Br–Eu at 6.34 Å (180°).", "This is the lowest state found from 19 collinear starts. The list's distances and energies, per Eu, are from rougher runs with fewer k-points, on the structure relaxed from parallel spins. With the full k-points, and relaxed only where that promised a gain, the best other state lies 0.7 meV per Eu higher. The list leaves out further states, from +20 up.", "It is a half-metal, with its gap in the minority spin. r²SCAN puts europium's filled 4f states too high, which often closes a gap, and then makes its magnetic order and spin polarisation unreliable. In that functional the crystal's electrons nearly fill whole bands, so the real one may well be a semiconductor."]}}